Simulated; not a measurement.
{"material": "ZnO with Sn on 4.17% of the cation sites and compensating vacancies on 4.17% of the cation sites, stress-free", "wanted": "its permittivity, stiffness and piezoelectric constants", "series": ["ZnO with 2 X on cation sites and 2 cation vacancies, in a cell of 48 formula units, stress-free: the element X changes", "ZnO with n Sn on cation sites and n cation vacancies, in a cell of 48 formula units, stress-free: the number n changes"], "method": "Plane-wave PAW DFT in our DFT code, at 0 K, in a neutral periodic cell of 48 formula units, Zn44Sn2O48, with a smooth cutoff centred at 570 eV (510 in HSE06). Structures were searched with the learned potential PET-MAD, and relaxed on the forces of r²SCAN+rVV10. The cations are in one fixed quasi-random arrangement. Vacancies and guest anions are on the lowest sites that a search of the stress-free phase found. The cell's a and c are relaxed, and it keeps its hexagonal shape. Values in r²SCAN, PBEsol, LDA and HSE06 are each relaxed again in that functional, on its own lattice. Gaps are between the last filled and the first empty level on four k-points that include Γ, after a search for lower electronic states. Optical permittivities and Born charges are by perturbation theory, on k-points that our DFT code refines. The ions' harmonic response, the stiffness and the Berry phases are by finite differences on a shifted 2×2×2 k-mesh, and in HSE06 on those four points.", "definitions": "Permittivities are relative and at fixed strain, stiffnesses are at fixed field, and piezoelectric constants are the proper ones. All are those of one domain, with no part from moving walls, hopping defects or a change of phase. Axis 3 is c, from a cation to the anion that it bonds along c, and the tensors are averaged about it. d33f = e33/C33 and e31f = e31 − e33·C13/C33 are a clamped film's, kt² = e33²/(e33² + ε₀·ε33·C33), and the sound speed is the longitudinal one at open circuit. The effective polar frequency is that at which one vibration with all the Born charges' strength would give the ions' part of the permittivity. The shifts are means along axis 3, for a field or a strain along it, and linearity is tested only there. Coordinations are Hoppe's effective ones.", "known_errors": ["Mean errors of r²SCAN+rVV10 against measurements at room temperature, with marks that were set beforehand: undoped wurtzites' stiffness, 5% on 15 values (mark 10%); undoped wurtzites' piezoelectric constants, 17% on 6 values (mark 20%); undoped wurtzites' static permittivity, 8% on 5 values (mark 15%); d33 in wurtzite alloys other than AlScN, 57% on 4 values (mark 30%), which misses; their gain in d33, 37% on 6 changes with doping (mark 50%); wurtzites' optical permittivity, 12% on 11 values (mark 10%) and 37% on 5 changes with doping (mark 50%), which misses.", "For ZnO and its alloys alone, the sizes were off by these amounts: static permittivity +12 to +18% (2 values); constants e +9 to +43% (3 values); constants d +71 to +122% (2 values); stiffness −19 to +14% (5 values); optical permittivity +13 to +20% (7 values).", "Most alloys' measured values are films' or resonators', and laboratories differ by up to about half, so that error may not all be the method's. Strained films, GaN's piezoelectric constants and hosts other than AlN, GaN and ZnO weren't checked against measurements.", "Against denser k-meshes, in three alloys, the semilocal permittivities, stiffnesses and e33 moved by 0.2% at most, and the shears' e by under 2%.", "In 8 polar cells VASP, along our DFT code's patterns of shifts, differed on average by 12.6% in the ions' part of ε33, 1.2% in e33 and 0.3% in C33.", "In 12 nitride alloys, the standard deviation between two or three quasi-random arrangements was 0 to 8% in e33, 1 to 12% in d33f and 0 to 5% in ε33."], "doubts": ["Some of these results are doubtful; see the notes after them."], "phases": {"wurtzite": {"static_permittivity_33": {"r²SCAN+rVV10": 11.47, "r²SCAN": 12.22, "PBEsol": 14.13, "LDA": 12.24, "HSE06": 10.04}, "static_permittivity_11": {"r²SCAN+rVV10": 8.95, "r²SCAN": 9.04, "PBEsol": 10.42, "LDA": 9.8, "HSE06": 8.44}, "optical_permittivity_33": {"r²SCAN+rVV10": 4.47, "r²SCAN": 4.42, "PBEsol": 5.4, "LDA": 5.22, "HSE06": 3.76}, "optical_permittivity_11": {"r²SCAN+rVV10": 4.43, "r²SCAN": 4.37, "PBEsol": 5.44, "LDA": 5.24, "HSE06": 3.7}, "e33_C_per_m2": {"r²SCAN+rVV10": 1.79, "r²SCAN": 1.81, "PBEsol": 2.04, "LDA": 1.84, "HSE06": 1.78}, "e31_C_per_m2": {"r²SCAN+rVV10": -0.51, "r²SCAN": -0.47, "PBEsol": -0.43, "LDA": -0.5, "HSE06": -0.35}, "e15_C_per_m2": {"r²SCAN+rVV10": -0.46, "r²SCAN": -0.43, "PBEsol": -0.43, "LDA": -0.47, "HSE06": -0.39}, "d33_pm_per_V": {"r²SCAN+rVV10": 21.1, "r²SCAN": 20.2, "PBEsol": 23.5, "LDA": 19.3, "HSE06": 21.0}, "d31_pm_per_V": {"r²SCAN+rVV10": -8.5, "r²SCAN": -8.0, "PBEsol": -8.9, "LDA": -7.9, "HSE06": -7.2}, "d15_pm_per_V": {"r²SCAN+rVV10": -12.6, "r²SCAN": -11.4, "PBEsol": -12.3, "LDA": -12.7, "HSE06": -9.4}, "d33f_pm_per_V": {"r²SCAN+rVV10": 10.87, "r²SCAN": 11.06, "PBEsol": 13.19, "LDA": 10.35, "HSE06": 12.49}, "e31f_C_per_m2": {"r²SCAN+rVV10": -1.58, "r²SCAN": -1.52, "PBEsol": -1.6, "LDA": -1.55, "HSE06": -1.4}, "thickness_coupling_kt2_percent": {"r²SCAN+rVV10": 16.1, "r²SCAN": 15.6, "PBEsol": 17.7, "LDA": 14.9, "HSE06": 20.0}, "C33_GPa": {"r²SCAN+rVV10": 164, "r²SCAN": 164, "PBEsol": 154, "LDA": 178, "HSE06": 143}, "C11_GPa": {"r²SCAN+rVV10": 185, "r²SCAN": 184, "PBEsol": 177, "LDA": 192, "HSE06": 187}, "C12_GPa": {"r²SCAN+rVV10": 118, "r²SCAN": 114, "PBEsol": 108, "LDA": 120, "HSE06": 106}, "C13_GPa": {"r²SCAN+rVV10": 98, "r²SCAN": 94, "PBEsol": 89, "LDA": 101, "HSE06": 84}, "C44_GPa": {"r²SCAN+rVV10": 36, "r²SCAN": 38, "PBEsol": 35, "LDA": 37, "HSE06": 41}, "sound_speed_along_c_km_per_s": {"r²SCAN+rVV10": 5.85, "r²SCAN": 5.86, "PBEsol": 5.75, "LDA": 5.95, "HSE06": 5.66}, "gap_eV": {"r²SCAN+rVV10": 0.95, "r²SCAN": 0.98, "PBEsol": 0.46, "LDA": 0.53, "HSE06": 2.19}, "lattice_constants_A": {"r²SCAN+rVV10": [3.256, 5.114], "r²SCAN": [3.266, 5.139], "PBEsol": [3.259, 5.15], "LDA": [3.217, 5.085], "HSE06": [3.273, 5.202]}, "what_explains_them_in_r²SCAN+rVV10": {"c_over_a": 1.57, "mean_u": 0.3929, "least_and_most_buckling_of_a_column_A": [0.05, 0.62], "volume_per_cation_site_A3": 23.48, "density_g_per_cm3": 5.719, "by_element": {"Zn": {"coordination": 4.0, "bond_A": 1.965, "bader_charge_e": 1.29, "born_charge_11_33_e": [2.09, 2.13], "shift_against_O_pm_per_MV_per_cm": 0.4, "shift_against_O_pm_per_percent_of_strain": 1.56}, "Sn": {"coordination": 4.6, "bond_A": 2.023, "bader_charge_e": 2.43, "born_charge_11_33_e": [3.33, 4.15], "shift_against_O_pm_per_MV_per_cm": 0.7, "shift_against_O_pm_per_percent_of_strain": 2.41}, "O": {"coordination": 3.8, "bond_A": 1.969, "bader_charge_e": -1.29, "born_charge_11_33_e": [-2.06, -2.12]}}, "largest_shear_stress_that_the_held_shape_leaves_GPa": 0.2, "vacancies'_and_guest_anions'_sites": [{"what": "cation vacancy", "bonded_sites": ["O", "O", "O", "O"], "nearest_dopant_A": 3.2, "nearest_vacancy_A": 6.1}, {"what": "cation vacancy", "bonded_sites": ["O", "O", "O", "O"], "nearest_dopant_A": 5.1, "nearest_vacancy_A": 6.1}], "effective_polar_frequency_11_33_per_cm": [392, 326], "ions'_part_of_the_permittivity_33": {"linear": 7.0, "between fields of ±1 MV/cm": 7.0}, "with_the_ions_clamped": {"e33_C_per_m2": -0.56, "C33_GPa": 295}, "ions'_part_of_e33_C_per_m2": {"linear": 2.35, "between strains of ±0.5%": 2.36}}}}, "changes": {"from": "ZnO, stress-free", "the wurtzite phase's static permittivity along c": {"r²SCAN+rVV10": 1.95, "r²SCAN": 2.57, "PBEsol": 3.27, "LDA": 2.13, "HSE06": 1.0, "methods_agree_on_the_sign": "yes"}, "the wurtzite phase's e33, in C/m²": {"r²SCAN+rVV10": 0.46, "r²SCAN": 0.55, "PBEsol": 0.79, "LDA": 0.52, "HSE06": 0.62, "methods_agree_on_the_sign": "yes"}, "the wurtzite phase's d33 with its plane clamped, in pm/V": {"r²SCAN+rVV10": 4.92, "r²SCAN": 5.35, "PBEsol": 7.44, "LDA": 4.84, "HSE06": 7.19, "methods_agree_on_the_sign": "yes"}, "the wurtzite phase's thickness coupling kt², in %": {"r²SCAN+rVV10": 7.5, "r²SCAN": 7.8, "PBEsol": 10.8, "LDA": 7.4, "HSE06": 12.9, "methods_agree_on_the_sign": "yes"}, "the wurtzite phase's C33, in GPa": {"r²SCAN+rVV10": -59, "r²SCAN": -57, "PBEsol": -63, "LDA": -61, "HSE06": -76, "methods_agree_on_the_sign": "yes"}}, "r²SCAN+rVV10_structure_of_the_wurtzite_phase": {"cell_A": [[9.769, 0.0, 0.0], [0.0, 11.28, 0.0], [0.0, 0.0, 10.228]], "fractional_positions": {"Zn": "0.0014 0.0004 0.9964; 0.1670 0.2489 0.9990; 0.9980 0.1666 0.2504; 0.1628 0.4193 0.2516; 0.9976 0.0000 0.5081; 0.1633 0.2525 0.5066; 0.0007 0.1664 0.7527; 0.1678 0.4151 0.7538; 0.9998 0.4991 0.9999; 0.1666 0.7501 0.9952; 0.0023 0.6647 0.2542; 0.1538 0.9113 0.2420; 0.9995 0.4988 0.5042; 0.1651 0.7416 0.5114; 0.9955 0.6656 0.7491; 0.1748 0.9167 0.7531; 0.3412 0.9971 0.0314; 0.5006 0.2491 0.9966; 0.3308 0.1800 0.2420; 0.4954 0.4156 0.2528; 0.5078 0.2567 0.5083; 0.3342 0.1593 0.7545; 0.5004 0.4184 0.7500; 0.3326 0.5007 0.0034; 0.4913 0.7582 0.9929; 0.3256 0.6674 0.2556; 0.3328 0.4996 0.5028; 0.5068 0.7411 0.5120; 0.3388 0.6644 0.7507; 0.5034 0.9160 0.7442; 0.6646 0.0001 0.0040; 0.8321 0.2490 0.0025; 0.6631 0.1628 0.2495; 0.8354 0.4131 0.2532; 0.6755 0.0016 0.4996; 0.8346 0.2504 0.5008; 0.6692 0.1686 0.7508; 0.8325 0.4176 0.7490; 0.6661 0.4981 0.9861; 0.8374 0.7541 0.9857; 0.8284 0.9266 0.2518; 0.6686 0.5025 0.5083; 0.8315 0.7484 0.5076; 0.8327 0.9147 0.7475", "Sn": "0.3436 0.9952 0.4572; 0.6607 0.6733 0.2214", "O": "0.9979 0.0023 0.1902; 0.1611 0.2543 0.1928; 0.0030 0.1646 0.4444; 0.1664 0.4158 0.4446; 0.0067 0.0001 0.6983; 0.1702 0.2476 0.6976; 0.9997 0.1677 0.9451; 0.1672 0.4158 0.9465; 0.9965 0.5011 0.1934; 0.1625 0.7482 0.1900; 0.0000 0.6648 0.4450; 0.1641 0.9106 0.4432; 0.0028 0.4977 0.6959; 0.1677 0.7498 0.7009; 0.0003 0.6654 0.9442; 0.1759 0.9204 0.9494; 0.3207 0.0071 0.2345; 0.5004 0.2529 0.1911; 0.3367 0.1725 0.4430; 0.5004 0.4191 0.4440; 0.3328 0.0013 0.6647; 0.4968 0.2468 0.6984; 0.3332 0.1591 0.9501; 0.4974 0.4166 0.9450; 0.3306 0.5001 0.1967; 0.4842 0.7486 0.1915; 0.3333 0.6667 0.4471; 0.5144 0.9088 0.4536; 0.3315 0.4976 0.6944; 0.4914 0.7544 0.6958; 0.3318 0.6649 0.9443; 0.4951 0.9230 0.9400; 0.6716 0.0045 0.1899; 0.8319 0.2502 0.1954; 0.6663 0.1684 0.4442; 0.8340 0.4171 0.4443; 0.6691 0.0035 0.6929; 0.8373 0.2485 0.6927; 0.6670 0.1679 0.9426; 0.8338 0.4159 0.9443; 0.6662 0.4961 0.1960; 0.8400 0.7557 0.1968; 0.6686 0.6656 0.4232; 0.8385 0.9152 0.4436; 0.6663 0.4876 0.6925; 0.8426 0.7546 0.6918; 0.6662 0.6697 0.0093; 0.8340 0.9194 0.9413"}}, "notes_on_the_results": {"doubts": ["In PBEsol and LDA the wurtzite phase's gap is under 0.6 eV, where a functional's error in the gap can weigh heavily on the responses."]}, "run_times": ["one phase's search with PET-MAD, and its r²SCAN+rVV10 relaxations in our DFT code, 2 runs (94 atoms): 1,163 to 2,282 s each on 8 vCPUs (Intel Xeon).", "r²SCAN+rVV10 relaxations and responses to fields and strains, for 1 phase, in our DFT code (94 atoms): 4,398 s on 16 vCPUs (AMD EPYC).", "the phases relaxed again in r²SCAN, in our DFT code, with steps from PET-MAD (94 atoms): 111 s on 8 vCPUs (Intel Xeon).", "r²SCAN relaxations and responses to fields and strains, for 1 phase, in our DFT code (94 atoms): 8,517 s on 16 vCPUs (Intel Xeon).", "the phases relaxed again in PBEsol, in our DFT code, with steps from PET-MAD (94 atoms): 69 s on 8 vCPUs (AMD EPYC).", "PBEsol relaxations and responses to fields and strains, for 1 phase, in our DFT code (94 atoms): 3,461 s on 16 vCPUs (Intel Xeon).", "the phases relaxed again in LDA, in our DFT code, with steps from PET-MAD (94 atoms): 68 s on 8 vCPUs (Intel Xeon).", "LDA relaxations and responses to fields and strains, for 1 phase, in our DFT code (94 atoms): 64 s on one H100.", "HSE06 relaxations and responses to fields and strains, for 1 phase, in our DFT code (94 atoms): 12,454 s on 16 vCPUs (AMD EPYC)."]}